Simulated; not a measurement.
{"formula": "FePd6Au3", "space_group": "P2_1/m", "property": "plasma frequency and Fermi velocity", "method": {"name": "r²SCAN", "program": "The DFT code and BoltzTraP2 26.3.1", "known_error": "In our tests on 28 metals, its plasma frequencies missed the measured ones by 13% in the median and were mostly too high, most of all in the magnets Fe and FeSn, at 1.7 and 2.6 times the measured."}, "notes": ["BoltzTraP2 interpolated the bands from 10622 irreducible k-points. The sums over the Fermi surface are at 300 K, without spin–orbit coupling. The plasma frequency is Drude's, unscreened. All electrons are taken to have one mean free path λ, which isn't calculated. Correlations that make electrons heavier are left out.", "These are the figures of the magnetic order that is given, and can change much with that order.", "The remaining notes are on the crystal's structure and ground state.", "r²SCAN puts the magnetic metals Cr, Fe and Co too low in energy beside many of their compounds, so one that has been made can seem unstable, most of all where that element is among its competing phases.", "r²SCAN can give a metal moments that are too large, or that the real one lacks, and can choose the wrong order."], "values": {"plasma_frequency_eV": 4.59, "rms_fermi_velocity_1e5_m_per_s": 4.77, "resistivity_times_mean_free_path_1e-16_ohm_m2": 14.5, "lowest_plasma_frequency_eV": 4.32, "highest_plasma_frequency_eV": 4.77, "resistivity_times_mean_free_path_along_best_axis_1e-16_ohm_m2": 13.4, "resistivity_times_mean_free_path_along_worst_axis_1e-16_ohm_m2": 16.9, "spin_polarisation_of_current_percent": 56}, "structure": {"cell": {"a": 8.691, "b": 4.008, "c": 8.901, "beta": 92.1}, "sites": [["Fe", "2e", 0.0571, 0.25, 0.3855], ["Pd", "2e", 0.1289, 0.25, 0.6796], ["Pd", "2e", 0.3407, 0.25, 0.3014], ["Pd", "2e", 0.5515, 0.25, 0.8999], ["Pd", "2e", 0.7757, 0.25, 0.5065], ["Pd", "2e", 0.8506, 0.25, 0.8014], ["Pd", "2e", 0.9533, 0.25, 0.1078], ["Au", "2e", 0.2469, 0.25, 0.9957], ["Au", "2e", 0.4482, 0.25, 0.5975], ["Au", "2e", 0.6538, 0.25, 0.207]], "relaxed_in": "r²SCAN", "starting_structure": "a guess, made by putting other elements into another crystal's structure, and relaxing or resizing it with learned potentials"}, "ground_state": {"method": "r²SCAN", "program": "dft", "energy_above_hull_meV_per_atom": 6, "magnetic_order": "ferromagnetic"}, "notes_on_the_results": {"notes": ["The plasma frequency is 4.77 eV at 17° from c, 4.67 along b and 4.32 at 17° from the normal to the bc plane, with a root mean square of 4.59.", "The resistivity times λ is 13.4 × 10⁻¹⁶ Ω m² along b, 13.7 at 21° from c and 16.9 at 21° from the normal to the bc plane, with a harmonic mean of 14.5.", "The mean plasma frequency is 4.06 eV for the majority spin and 2.15 eV for the minority spin, which add in squares. In these sums the two spins have 0.14 and 0.41 states per eV and atom, with root-mean-square velocities of 8.39 and 2.58 × 10⁵ m/s. With one relaxation time, the current's spin polarisation is 56%, in favour of the majority spin."]}, "run_times": {"this_property": ["r²SCAN single point with band energies, 86 runs (20 atoms, 288 k-points, spin-polarised): from 48 s (bands at 80 k-points) to 6.5 min (bands at 171 k-points) on 16 vCPUs, summing to 4.0 h.", "BoltzTraP2, band interpolation and Boltzmann transport, 4 runs (20 atoms): from 10 s (22 bands, 80 irreducible k-points) to 33 s (23 bands, 1,332 irreducible k-points) on 4 vCPUs (AMD EPYC), summing to 88 s.", "BoltzTraP2, band interpolation and Boltzmann transport, 2 runs (20 atoms, 23 bands): 61 s (3,729 irreducible k-points) and 5.2 min (10,622 irreducible k-points) on 32 vCPUs (AMD EPYC).", "Together these used 67 vCPU-hours."]}}